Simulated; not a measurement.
{"title": "Later ligand exchange, on hydroxylated rutile SnO₂(110), with 4.7 terminal OH and 4.7 bridging OH per nm²: first SnMe₄ binds at O–H and loses Me as CH₄; and in this step the grafted group loses Me as CH₄ to another O–H", "sort": "later ligand exchange", "process": "Steps of this sort occur in a precursor's half-cycle of atomic layer deposition. These molecules and this surface are one of many combinations that were calculated for comparison, and need not be a working process.", "equation": "O–H* + O–SnMe₃* → (O)₂SnMe₂* + CH₄", "notation": "A star marks what is bound to the surface. The atoms before a grafted atom count the surface's hydrogens that its ligands have taken, and it may be bonded to more. Me is methyl.", "surface": "hydroxylated rutile SnO₂(110), with 4.7 terminal OH and 4.7 bridging OH per nm², carrying the product of O–H* + SnMe₄ → O–SnMe₃* + CH₄. Its Sn atom is bonded to one O of the face's own", "molecules": ["SnMe₄, tetramethyltin", "CH₄, methane"], "series": [{"series": "on several surfaces: first SnMe₄ binds at X–H and loses Me as CH₄; and in this step the grafted group loses Me as CH₄ to another X–H", "what_changes": "the surface", "here": "hydroxylated rutile SnO₂(110), with 4.7 terminal OH and 4.7 bridging OH per nm²"}, {"series": "on hydroxylated rutile SnO₂(110), with 4.7 terminal OH and 4.7 bridging OH per nm²: first SnL₄ binds at O–H and loses L as HL; and in this step the grafted group loses L as HL to another O–H", "what_changes": "the ligand L", "here": "Me"}, {"series": "on hydroxylated rutile SnO₂(110), with 4.7 terminal OH and 4.7 bridging OH per nm²: SnMe₄ loses one Me after another, the first as it arrives from the gas", "what_changes": "the number of ligands already lost", "here": 1}], "method": {"slab": "The slab was cut from the bulk crystal, with 4 trilayers, of which the lowest 2 are held. Water was split on it, at places that were sought with the learned potential PET-MAD and ranked in r²SCAN+rVV10. Its back has the same ending, which is held too. The cell has r²SCAN+rVV10's own lattice constants. Binding on this face changes with the number of layers. On the bare slab, split water is bound about 0.1 eV (6%) more weakly than with five or six. For this record DFT relaxed all but the 90 held atoms of the slab's 192 (Sn₄₉C₃H₃₂O₁₀₈), in a periodic cell of 11.71 by 11.71 Å at 70° (1.29 nm²) that is 30 Å high.", "dft": "Plane-wave PAW DFT in our DFT code, with a cutoff of 540 eV (around which the plane waves fade out), the Γ point alone, Gaussian smearing of 0.01 eV and a dipole correction. Each gas is one molecule in a box, at the same cutoff. Structures were converged on r²SCAN+rVV10's own forces, to 0.03 eV/Å unless a doubt says otherwise, by our optimiser, in which a learned potential only chooses the next point. Each energy is then a single point with a search for lower electronic states, magnetic ones included. The values in HSE06-D3(BJ), rev-vdW-DF2, RPBE and ωB97M-V are such single points on r²SCAN+rVV10's structures, and not those methods' own minima or saddles. RPBE has no dispersion term, so can put a state that dispersion binds, as it does a large adsorbed molecule, far too high.", "search": "Paths were searched with the potential PET-MAD (PET-MAD-S 1.6, learned from r²SCAN without spin), with D3(BJ) added. From 33 choices of reacting atoms it relaxed 224 poses with the bonds half made, tried to climb from 32 of them to saddles, and drove the bonds from 20 other starts, and found 36 paths, repeats included. The choices were of these sorts: at an OH bonded to one Sn, with that group's own hydrogen; at an OH bonded to two Sn, with that group's own hydrogen; at an OH bonded to two Sn, with the proton of a neighbour, an OH bonded to one Sn; at an OH bonded to one Sn, with the proton of a neighbour, an OH bonded to one Sn; at an O atom bonded to three Sn, with the proton of a neighbour, an OH bonded to two Sn; at an O atom bonded to three Sn, with the proton of a neighbour, an OH bonded to one Sn. A second learned potential made 190 further searches for saddles. 8 of the lowest paths were then tried in DFT. The record gives one that runs downhill from the gas if there is one, and otherwise the lowest, preferring those without side reactions. Each saddle has a negative curvature in DFT, and was followed down on both sides. A lower path, or another reaction altogether, may exist.", "zero_point_terms": "They are harmonic, from the vibrations of 17 atoms at and around the reacting bonds, with all the others held. Each is for r²SCAN+rVV10's own states, and needn't suit a method whose value is between others.", "warnings": "The optimiser's points go through the program's interface for dynamics, which can warn of a trajectory's energy whenever the search jumps to an unrelated structure. A real change of electronic state at a given structure shows against its single point, and is then listed as a doubt."}, "known_errors": ["This sort of step missed our check against measurements. Against 4 measured apparent activation energies, of silanes with silica's OH and of water with Al–CH₃, with zero-point terms added, r²SCAN+rVV10 was off by 0.27 eV on average (31% of their mean size), and too low in 2. On the same structures the error was 0.26 eV (30%) in HSE06-D3(BJ), 0.28 eV (33%) in rev-vdW-DF2, 0.48 eV (56%) in RPBE. Of 5 differences over 0.3 eV between those cases, r²SCAN+rVV10 had the right sign in 3, and was off by 0.45 eV (55%) on average. One reference was measured in supercritical CO₂, and one is our slope through two measured rates. No barrier of a metal precursor, or on a nitride, was checked. As a rough test of energies, one molecule's ligand exchanges in r²SCAN+rVV10 released this share of a whole cycle's measured heat, which includes the film's condensation: 72% for Al₂O₃.", "In 97 random steps of this kind, searched with one potential, a second search with twice the tries found a path more than 0.1 eV lower, or one with no barrier, in 16, where barriers averaged 0.9 eV. Three slower ones hadn't ended, and neither search can find a mechanism that wasn't among its routes.", "On our structures, mostly of non-metals, VASP's single points repeated 133 of r²SCAN+rVV10's barriers to 0.008 eV on average (1% of their mean size), and 159 reaction energies to 0.012 eV (1%). A finer k-mesh moved such values by under 0.01 eV on average (under 1%), and by 0.17 eV at most.", "Energies are electronic ones, extrapolated to no smearing, with no zero-point, thermal or entropy terms and no spin–orbit coupling. They hold for this slab and coverage, and the slab's size wasn't varied for this case."], "reacting_bonds": {"site_and_mechanism": "at an OH bonded to one Sn, with that group's own hydrogen", "bonds_to_form": ["H179–C181", "Sn180–O170"], "bonds_to_break": ["O170–H179", "Sn180–C181"]}, "outcome": "One saddle was found on the path.", "values": [{"quantity": "barrier", "definition": "The energy of the saddle less that of the surface before the step.", "eV": {"r²SCAN+rVV10": 1.14, "HSE06-D3(BJ)": 1.29, "rev-vdW-DF2": 1.13, "RPBE": 1.13, "ωB97M-V": 1.38}, "agreement": "The slab's 4 methods with dispersion span 0.25 eV, or 22% of r²SCAN+rVV10's value.", "zero_point_term_to_add_eV": {"r²SCAN+rVV10": -0.13}}, {"quantity": "reverse barrier", "definition": "The energy of the saddle less that of the path's end.", "eV": {"r²SCAN+rVV10": 1.5, "HSE06-D3(BJ)": 1.54, "rev-vdW-DF2": 1.46, "RPBE": 1.61, "ωB97M-V": 1.66}, "agreement": "The slab's 4 methods with dispersion span 0.20 eV, or 13% of r²SCAN+rVV10's value.", "zero_point_term_to_add_eV": {"r²SCAN+rVV10": -0.11}}, {"quantity": "reaction energy", "definition": "The energy of the products apart less that of the surface before the step. It's negative where the step releases energy. The surface after was relaxed from this path's end, and may not be in its lowest form.", "eV": {"r²SCAN+rVV10": -0.2, "HSE06-D3(BJ)": -0.08, "rev-vdW-DF2": -0.21, "RPBE": -0.54, "ωB97M-V": -0.11}, "agreement": "The slab's 4 methods with dispersion agree on the sign, and span 0.13 eV, or 65% of r²SCAN+rVV10's value. RPBE, without dispersion, has the same sign as r²SCAN+rVV10.", "zero_point_term_to_add_eV": {"r²SCAN+rVV10": -0.05}}, {"quantity": "reaction energy before anything leaves", "definition": "The energy of the path's end less that of the surface before the step.", "eV": {"r²SCAN+rVV10": -0.36, "HSE06-D3(BJ)": -0.25, "rev-vdW-DF2": -0.34, "RPBE": -0.48, "ωB97M-V": -0.28}, "agreement": "The slab's 4 methods with dispersion agree on the sign, and span 0.11 eV, or 31% of r²SCAN+rVV10's value. RPBE, without dispersion, has the same sign as r²SCAN+rVV10.", "zero_point_term_to_add_eV": {"r²SCAN+rVV10": -0.02}}, {"quantity": "desorption energy of what leaves", "definition": "The energy of the products apart less that of the path's end. It includes the surface's relaxation afterwards, and no barrier to it was searched for.", "eV": {"r²SCAN+rVV10": 0.16, "HSE06-D3(BJ)": 0.17, "rev-vdW-DF2": 0.13, "RPBE": -0.06, "ωB97M-V": 0.17}, "agreement": "The slab's 4 methods with dispersion agree on the sign, and span 0.04 eV, or 25% of r²SCAN+rVV10's value. RPBE, without dispersion, has the opposite sign to r²SCAN+rVV10.", "zero_point_term_to_add_eV": {"r²SCAN+rVV10": -0.03}}], "rate_constants": {"about": "log₁₀ of rates in s⁻¹ over one saddle at one site, by harmonic transition-state theory. Each takes its method's energies, and r²SCAN+rVV10's quantum vibrations of the atoms that the zero-point terms cover, with those under 50 cm⁻¹ raised to that. The spread is that of the methods with dispersion. It isn't the whole error, since tunnelling, other paths, anharmonic motion and the other atoms' entropy are left out. None is given where a barrier is too low for the theory, or from a molecule that the method binds by under 3kT. They haven't been checked against measurements, and aren't rates of growth or etching.", "tables": [{"of": "From the surface before the step over the saddle.", "rates": [{"celsius": 100, "log10_per_second": {"r²SCAN+rVV10": -1.3, "HSE06-D3(BJ)": -3.4, "rev-vdW-DF2": -1.1, "RPBE": -1.2, "ωB97M-V": -4.6}, "spread_in_decades": 3.5}, {"celsius": 200, "log10_per_second": {"r²SCAN+rVV10": 1.5, "HSE06-D3(BJ)": 0.0, "rev-vdW-DF2": 1.7, "RPBE": 1.7, "ωB97M-V": -1.0}, "spread_in_decades": 2.7}, {"celsius": 300, "log10_per_second": {"r²SCAN+rVV10": 3.4, "HSE06-D3(BJ)": 2.1, "rev-vdW-DF2": 3.6, "RPBE": 3.5, "ωB97M-V": 1.3}, "spread_in_decades": 2.3}, {"celsius": 400, "log10_per_second": {"r²SCAN+rVV10": 4.8, "HSE06-D3(BJ)": 3.6, "rev-vdW-DF2": 4.9, "RPBE": 4.8, "ωB97M-V": 2.9}, "spread_in_decades": 2.0}]}, {"of": "Backwards from the path's end over the saddle. The molecule can desorb instead, so this doesn't rank gases by how readily they react.", "rates": [{"celsius": 100, "log10_per_second": {"r²SCAN+rVV10": -8.0, "HSE06-D3(BJ)": -8.5, "rev-vdW-DF2": null, "RPBE": null, "ωB97M-V": -10.2}}, {"celsius": 200, "log10_per_second": {"r²SCAN+rVV10": -4.1, "HSE06-D3(BJ)": -4.5, "rev-vdW-DF2": null, "RPBE": null, "ωB97M-V": -5.8}}]}]}, "notes": ["A separate search over sites and conformers found no product of this equation alone that lies more than 0.05 eV below this path's."], "states": {"about": "All of these are r²SCAN+rVV10's, unless a key names another method. An atom's number is its place in the cell, and a bonded neighbour is any atom within about 1.3 times the sum of the covalent radii, which at a saddle can be a mere contact. Energies count from the surface before the step, with any arriving gas far away. An imaginary wavenumber is from DFT's curvature along a direction that the optimiser's model gave, so its size is a lower limit. A slab's gap and edges are those of the whole thin slab at its k-points, surface states and underside included, so they aren't the material's own. Where a molecule has no bound empty level, its LUMO is a state of its box. The dipole is the whole cell's, and is positive where its positive end is on top.", "in_order": [{"state": "the surface before the step", "is": "a minimum", "energy_eV": 0.0, "lengths_Å": {"H179–C181": 5.0, "Sn180–O170": 3.55, "O170–H179": 0.96, "Sn180–C181": 2.14}, "bonded_neighbours_Å": {"O170": "H179 0.96, Sn140 1.99", "H179": "O170 0.96", "Sn180": "O160 2.08, C181 2.14, C189 2.14, C185 2.14", "C181": "H182 1.09, H184 1.09, H183 1.09, Sn180 2.14"}, "bader_charges_e": {"O170": -1.23, "H179": 0.57, "Sn180": 1.78, "C181": -0.41}, "gap_eV": {"r²SCAN+rVV10": 2.09, "HSE06-D3(BJ)": 2.91}, "band_edges_from_the_vacuum_eV": {"r²SCAN+rVV10": {"highest_filled": -6.73, "lowest_empty": -4.64}, "HSE06-D3(BJ)": {"highest_filled": -7.34, "lowest_empty": -4.43}}, "dipole_e_Å": 0.39}, {"state": "the path's start", "is": "a minimum", "energy_eV": 0.0, "lengths_Å": {"H179–C181": 2.68, "Sn180–O170": 3.48, "O170–H179": 0.96, "Sn180–C181": 2.14}}, {"state": "the saddle", "is": "a saddle", "energy_eV": 1.14, "lengths_Å": {"H179–C181": 1.46, "Sn180–O170": 2.08, "O170–H179": 1.17, "Sn180–C181": 2.47}, "angles_deg": {"O170–H179–C181": 157, "Sn180–C181–H179": 58, "H179–O170–Sn180": 76, "C181–Sn180–O170": 69}, "imaginary_wavenumber_per_cm": 1231, "bonded_neighbours_Å": {"O170": "H179 1.17, Sn140 2.03, Sn180 2.08", "H179": "O170 1.17, Sn180 2.12", "Sn180": "O170 2.08, O160 2.15, H179 2.12, C189 2.14, C185 2.14, C181 2.47", "C181": "H182 1.09, H183 1.09, H184 1.10, Sn180 2.47"}, "bader_charges_e": {"O170": -1.27, "H179": 0.5, "Sn180": 1.96, "C181": -0.46}, "gap_eV": {"r²SCAN+rVV10": 1.28, "HSE06-D3(BJ)": 2.02}, "dipole_e_Å": 0.32}, {"state": "the path's end", "is": "a minimum", "energy_eV": -0.36, "lengths_Å": {"H179–C181": 1.09, "Sn180–O170": 1.96, "O170–H179": 2.44, "Sn180–C181": 3.55}, "bonded_neighbours_Å": {"O170": "Sn180 1.96, Sn140 2.00", "H179": "C181 1.09", "Sn180": "O170 1.96, O160 2.07, C189 2.13, C185 2.14", "C181": "H184 1.09, H182 1.09, H179 1.09, H183 1.09"}, "bader_charges_e": {"O170": -1.27, "H179": 0.04, "Sn180": 1.97, "C181": -0.01}, "gap_eV": {"r²SCAN+rVV10": 1.94, "HSE06-D3(BJ)": 2.86}, "dipole_e_Å": 0.36}, {"state": "the surface after the step", "is": "a minimum", "lengths_Å": {"Sn180–O170": 1.96}, "bonded_neighbours_Å": {"O170": "Sn180 1.96, Sn140 2.00", "Sn180": "O170 1.96, O160 2.06, C189 2.13, C185 2.14"}, "bader_charges_e": {"O170": -1.27, "Sn180": 1.97}, "gap_eV": {"r²SCAN+rVV10": 1.94, "HSE06-D3(BJ)": 2.87}, "band_edges_from_the_vacuum_eV": {"r²SCAN+rVV10": {"highest_filled": -6.6, "lowest_empty": -4.66}, "HSE06-D3(BJ)": {"highest_filled": -7.32, "lowest_empty": -4.45}}, "dipole_e_Å": 0.37}, {"state": "the leaving gas", "is": "a molecule of CH₄", "lengths_Å": {"H179–C181": 1.09}, "bonded_neighbours_Å": {"H179": "C181 1.09", "C181": "H184 1.09, H183 1.09, H179 1.09, H182 1.09"}, "bader_charges_e": {"H179": -0.01, "C181": 0.02}, "homo_lumo_gap_eV": {"r²SCAN+rVV10": 9.74, "HSE06-D3(BJ)": 10.18}}]}, "structures": {"about": "Positions in Å of the reacting groups and the atoms that hold them, with the vacuum along +z. The slab is periodic in its plane, so two bonded atoms may be printed a cell apart. The minima and saddles are r²SCAN+rVV10's.", "the path's start": "Sn140 8.54 10.14 18.54; O160 6.63 12.81 19.81; O170 8.61 10.43 20.51; H179 8.30 9.65 20.97; Sn180 6.48 12.81 21.88; C181 6.73 10.88 22.76; H182 6.35 10.09 22.11; H183 6.15 10.88 23.69; H184 7.78 10.70 22.98; C185 7.93 14.24 22.51; C189 4.46 13.42 22.28", "the saddle": "Sn140 8.52 10.14 18.53; O160 6.68 12.76 19.80; O170 8.42 10.53 20.52; H179 8.36 10.02 21.57; Sn180 7.24 11.81 21.65; C181 8.04 9.90 23.00; H182 7.13 9.33 23.18; H183 8.22 10.58 23.85; H184 8.89 9.20 23.01; C185 8.38 13.38 22.54; C189 5.27 11.58 22.45", "the path's end": "Sn140 8.53 10.14 18.58; O160 6.67 12.79 19.80; O170 8.53 10.48 20.55; H179 8.73 9.30 22.68; Sn180 7.37 11.77 21.45; C181 8.54 9.32 23.75; H182 7.55 8.92 23.96; H183 8.60 10.34 24.13; H184 9.29 8.71 24.26; C185 8.50 13.21 22.56; C189 5.67 11.07 22.53"}, "run_times": ["search for the lowest product with the learned potential PET-MAD and D3(BJ), 2 runs (192 to 197 atoms): 892 to 1,218 s each on 16 vCPUs (AMD EPYC).", "first guesses at the step's saddles with the learned potential PET-MAD and D3(BJ), 2 runs (192 to 197 atoms): 1,110 to 1,425 s each on 16 vCPUs (AMD EPYC).", "relaxations with a learned potential, and not DFT, 2 runs (187 to 192 atoms): 25 to 67 s each on one shared H100.", "checks of the proposed structures with the learned potential PET-MAD and D3(BJ), 3 runs (192 to 197 atoms): 70 to 186 s each on 8 vCPUs (AMD EPYC).", "r²SCAN+rVV10 relaxation in our DFT code, with the learned potential PET-MAD choosing the steps, 11 runs (180 to 192 atoms): 62 to 281 s each on 16 vCPUs (AMD EPYC, Intel Xeon).", "r²SCAN+rVV10 single point in our DFT code, with a search for lower electronic states, 14 runs (180 to 192 atoms): 80 to 276 s each on 16 vCPUs (AMD EPYC, Intel Xeon, Intel Xeon 6975P-C).", "r²SCAN+rVV10 relaxation of a molecule in our DFT code, with the learned potential PET-MAD choosing the steps, 3 runs (5 to 17 atoms): 16 to 37 s each on 8 vCPUs (AMD EPYC, Intel Xeon).", "r²SCAN+rVV10 single point of a molecule in our DFT code, with a search for lower electronic states, 3 runs (5 to 17 atoms): 24 to 37 s each on 8 vCPUs (AMD EPYC, Intel Xeon).", "search for the step's paths with the learned potential PET-MAD and D3(BJ) (192 atoms): 6,269 s on 16 vCPUs (Intel Xeon).", "searches for saddles and their ends with a learned potential, and not DFT, 3 runs (192 atoms): 45 to 290 s each on one shared H100.", "turning groups about their bonds, with no energies: 5 s on 4 vCPUs (AMD EPYC).", "r²SCAN+rVV10 search for saddles and their ends in our DFT code, with the learned potential PET-MAD choosing the steps (192 atoms): 2,514 s on 16 vCPUs (AMD EPYC).", "rev-vdW-DF2 single point of a molecule in our DFT code, with a search for lower electronic states (5 atoms): 11 s on 8 vCPUs (AMD EPYC).", "RPBE single point of a molecule in our DFT code, with a search for lower electronic states (5 atoms): 6 s on 8 vCPUs (AMD EPYC).", "HSE06-D3(BJ) single point of a molecule in our DFT code, with a search for lower electronic states (5 atoms): 43 s on 8 vCPUs (Intel Xeon).", "ωB97M-V single point of a molecule in our DFT code, with a search for lower electronic states (5 atoms): 132 s on 8 vCPUs (Intel Xeon).", "rev-vdW-DF2 single point in our DFT code, with a search for lower electronic states (192 atoms): 66 s on 16 vCPUs (AMD EPYC).", "RPBE single point in our DFT code, with a search for lower electronic states (192 atoms): 53 s on 16 vCPUs (AMD EPYC).", "HSE06-D3(BJ) single point in our DFT code, with a search for lower electronic states (192 atoms): 20 s on one H100.", "ωB97M-V single point in our DFT code, with a search for lower electronic states (192 atoms): 38 s on one H100.", "rev-vdW-DF2 single points on 3 structures in our DFT code, with a search for lower electronic states (192 atoms): 495 s on 16 vCPUs (Intel Xeon).", "RPBE single points on 3 structures in our DFT code, with a search for lower electronic states (192 atoms): 221 s on 16 vCPUs (Intel Xeon 6975P-C).", "HSE06-D3(BJ) single points on 3 structures in our DFT code, with a search for lower electronic states (192 atoms): 73 s on one H100.", "ωB97M-V single points on 3 structures in our DFT code, with a search for lower electronic states (192 atoms): 117 s on one H100.", "r²SCAN+rVV10 force constants by finite differences in our DFT code, 4 runs (187 to 192 atoms): 1,143 to 5,329 s each on 16 vCPUs (AMD EPYC, Intel Xeon).", "r²SCAN+rVV10 force constants by finite differences in our DFT code (5 atoms): 53 s on 8 vCPUs (AMD EPYC)."]}